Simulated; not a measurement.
{"formula": "Na4Sc3AlO8", "space_group": "R-3m", "property": "effective masses", "method": {"name": "r²SCAN without spin–orbit coupling or phonons, as the bare bands' conductivity masses, averaged over each edge's carriers at 300 K", "program": "The DFT code and BoltzTraP2 26.3.1", "known_error": "In our tests against HSE06 with spin–orbit coupling, r²SCAN's mean masses were 8% off for the electrons of 12 semiconductors and 13% off for the holes of nine, which were mostly too light."}, "notes": ["A carrier's mass is the harmonic mean over directions.", "The distance to the next band is the least at one k-point, among the states within 0.1 eV of the edge.", "The calculated cell is nearly 4 copies of a smaller one. That folds the bands, so the next band can be the same one, brought from another wavevector.", "The remaining notes are on the crystal's structure and ground state.", "The gap in r²SCAN is typically 20 to 30% too narrow, by our tests."], "structure": {"cell": {"a": 6.18, "c": 16.121}, "sites": [["Na", "3a", 0, 0, 0], ["Na", "9e", 0.5, 0, 0], ["Sc", "9d", 0.5, 0, 0.5], ["Al", "3b", 0, 0, 0.5], ["O", "6c", 0, 0, 0.2351], ["O", "18h", 0.1577, 0.8423, 0.5664]], "relaxed_in": "r²SCAN", "starting_structure": "a calculated one from the Alexandria database"}, "values": {"electron_mass_mₑ": 0.89, "electron_masses_by_direction_mₑ": {"in the ab plane": 0.7, "along c": 2.0}, "electron_density_of_states_mass_mₑ": 0.93, "effective_density_of_conduction_states_at_300_K_per_cm3": 2.2e+19, "distance_to_the_next_conduction_band_eV": 0.32, "hole_mass_mₑ": 1.9, "hole_masses_by_direction_mₑ": {"in the ab plane": 1.4, "along c": 9.2}, "hole_density_of_states_mass_mₑ": 4.3, "effective_density_of_valence_states_at_300_K_per_cm3": 2.3e+20, "distance_to_the_next_valence_band_eV": 0.0}, "ground_state": {"method": "r²SCAN", "program": "dft", "energy_above_hull_meV_per_atom": 50, "magnetic_order": "none"}, "notes_on_the_results": {"notes": ["Two bands meet at the valence top, to within 5 meV."]}, "run_times": {"this_property": ["r²SCAN single point with band energies, 2 runs (16 atoms, 4×4×4 k-mesh): 9 s (bands at 10 k-points) and 11 s (bands at 44 k-points) on 4 vCPUs (Intel Xeon).", "r²SCAN single point with band energies, 4 runs (16 atoms, 4×4×4 k-mesh): from 9 s (bands at 253 k-points) to 22 s (bands at 320 k-points) on 16 vCPUs (Intel Xeon), summing to 51 s.", "BoltzTraP2, band interpolation and Boltzmann transport (16 atoms, 7 bands, 548 irreducible k-points): 29 s on 4 vCPUs (Intel Xeon).", "Together these used 17 vCPU-minutes."]}}